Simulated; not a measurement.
{"formula": "Mo3Te2Se4", "space_group": "P3m1", "property": "refractive index and optical absorption", "method": {"name": "r²SCAN+rVV10 by independent particles, moved to HSE06's gap, without excitons, local fields, phonons or spin–orbit coupling", "program": "dft", "known_error": "In our tests on 54 crystals with direct gaps over 1.2 eV, it missed the refractive index measured below the gap by 3% on average, while Abbe numbers were about a quarter too high, and absorption near the edge was often only half the measured."}, "notes": ["Local fields would lower the index and the absorption most for light polarised perpendicular to its layers. In our tests on four layered semiconductors, that index less the one within the layers was 0.2 to 0.6 too high, so a large birefringence may be half the real one, and a small one many times too small or of the wrong sign. If p, d or f levels of Te form a band edge, spin–orbit coupling mixes them, which can brighten a weak or forbidden transition, though not one that parity forbids, and can shrink the spread between polarisations.", "The remaining notes are on the crystal's structure and ground state.", "Without spin–orbit coupling, a narrow gap in r²SCAN+rVV10 of a compound of Sb, Te, Hg or Tl can be too wide as well as too narrow."], "caution": "Some of these results are doubtful; see the notes after them.", "structure": {"cell": {"a": 3.378, "c": 20.849}, "sites": [["Mo", "1a", 0, 0, 0], ["Mo", "1a", 0, 0, 0.3601], ["Mo", "1b", "1/3", "2/3", 0.6709], ["Te", "1b", "1/3", "2/3", 0.0891], ["Te", "1b", "1/3", "2/3", 0.9109], ["Se", "1a", 0, 0, 0.5925], ["Se", "1a", 0, 0, 0.7493], ["Se", "1b", "1/3", "2/3", 0.2817], ["Se", "1b", "1/3", "2/3", 0.4384]], "relaxed_in": "r²SCAN+rVV10", "starting_structure": "a calculated one from the Alexandria database"}, "values": {"refractive_index_at_long_wavelengths": 3.71, "electronic_permittivity": 13.8, "refractive_index_at_589_nm": 4.27, "refractive_index_at_589_nm_by_polarisation": {"across c": 4.6, "along c": 3.61}, "birefringence_at_long_wavelengths": 0.853, "birefringence_at_589_nm": 0.998, "abbe_number": null, "onset_of_direct_absorption_at_1_per_μm_eV": 1.5, "onset_above_band_gap_eV": 0.63, "onset_of_direct_absorption_at_10_per_μm_eV": 1.69, "direct_absorption_at_589_nm_per_μm": 25, "efficiency_of_an_ideal_solar_cell_0.5_μm_thick_by_direct_absorption_percent": 15.9}, "ground_state": {"method": "r²SCAN+rVV10", "program": "dft", "energy_above_hull_meV_per_atom": 37, "magnetic_order": "none"}, "notes_on_the_results": {"notes": ["Every transition is moved up by 0.28 eV, which makes the least direct gap 0.95 eV, as in HSE06. The band gap in HSE06 is 0.87 eV, and without phonons nothing is absorbed between the two.", "The transition across r²SCAN+rVV10's least direct gap, at H, is weak: its Kane energy 2|p|²/m is 0.01 eV, as a mean over polarisations (0.02 across c and 0.00 along c). That is summed over the 2 transitions within about 0.03 eV of the lowest. The first transition at that point whose mean Kane energy is 1 eV or more lies 0.66 eV higher.", "Direct absorption that is under 1 per μm, but can still matter in a thick piece, begins at the least direct gap of 0.95 eV.", "Some polarisation reaches 1 per μm at 1.49 eV, and at 1.83 eV all of them do, a spread of 0.34 eV. By axis, it is first reached at 1.49 eV across c and 1.83 eV along c.", "Up to 8 eV, the mean ε₂, smoothed by 0.1 eV, has peaks of 10 at 2.2 eV, 16 at 2.8 eV and 15 at 4.9 eV.", "Light of 589 nm lies above the direct gap, so the index there is the real part of a complex one, which we haven't tested and which can change fast with the wavelength. The mean index rises by 0.2239 from 656 to 486 nm, for an Abbe number of 14.6, which doesn't count, since the crystal absorbs at or near those wavelengths.", "Sunlight (AM1.5G) offers 52.1 mA/cm² above the band gap of 0.87 eV, of which a film 500 nm thick on a mirror, with no reflection at its front, absorbs 30.6 by direct transitions. With only the radiative loss of a perfect absorber with that gap, a film's efficiency would be 15.9%.", "Spin–orbit coupling, which is left out, narrows the least direct gap by 0.19 eV, and may move the onsets by as much.", "The onsets share the error of HSE06's gap. In our tests on 27 semiconductors to which it gave under 1 eV, HSE06 missed the measured gap by 0.2 eV on average."]}, "run_times": {"this_property": ["HSE06 single point with band energies (9 atoms, 144 k-points, bands at 5 k-points): 70 s on 16 vCPUs (AMD EPYC).", "HSE06 single point (9 atoms, 144 k-points): 32 s on 16 vCPUs (AMD EPYC).", "r²SCAN+rVV10 single point with independent-particle optics (9 atoms, 225 k-points, 123 bands, k·p interpolation between the k-points): 56 s on 4 vCPUs (AMD EPYC).", "r²SCAN+rVV10 single point with independent-particle optics (9 atoms, 225 k-points, 1 k-point for the optics, 29 empty bands): 57 s on 4 vCPUs (AMD EPYC).", "Together these used 35 vCPU-minutes."]}}